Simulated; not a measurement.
{"formula": "NdAu2In", "space_group": "Fm-3m", "property": "plasma frequency and Fermi velocity", "method": {"name": "r²SCAN", "program": "Our DFT code and BoltzTraP2 26.3.1", "known_error": "In our tests on 28 metals, its plasma frequencies missed the measured ones by 13% in the median and were mostly too high, most of all in the magnets Fe and FeSn, at 1.7 and 2.6 times the measured."}, "notes": ["BoltzTraP2 interpolated the bands from 511 irreducible k-points. The sums over the Fermi surface are at 300 K, without spin–orbit coupling. The plasma frequency is Drude's, unscreened. All electrons are taken to have one mean free path λ, which isn't calculated. Correlations that make electrons heavier are left out.", "The remaining notes are on the crystal's structure and ground state.", "Nd is calculated as trivalent, with its 4f electrons held in the core, so their moment and levels are left out. Its PAW file is pslibrary's, regenerated with an added f projector that was set by agreement with VASP.", "The ground state's values with spin–orbit coupling are our DFT code's without it, plus the changes that VASP finds in r²SCAN, since our DFT code can't add it with our PAW files that hold 4f electrons in the core."], "values": {"plasma_frequency_eV": 5.88, "rms_fermi_velocity_1e5_m_per_s": 8.94, "resistivity_times_mean_free_path_1e-16_ohm_m2": 13.2}, "structure": {"cell": {"a": 7.089}, "sites": [["Nd", "4a", 0, 0, 0], ["Au", "8c", 0.25, 0.25, 0.25], ["In", "4b", 0.5, 0.5, 0.5]], "relaxed_in": "r²SCAN", "starting_structure": "a measured one from the Crystallography Open Database"}, "ground_state": {"method": "r²SCAN", "program": "our DFT code", "energy_above_hull_meV_per_atom": 2, "magnetic_order_without_4f_moments": "none"}, "notes_on_the_results": {"notes": ["On their own k-mesh, these sums have 0.37 states per eV and atom at the Fermi level."]}, "run_times": {"this_property": ["Our DFT code, r²SCAN single point with band energies, 7 runs (4 atoms, 8×8×8 k-mesh): from 6 s (bands at 35 k-points) to 18 s (bands at 320 k-points) on 4 vCPUs (AMD EPYC), summing to 81 s.", "BoltzTraP2, band interpolation and Boltzmann transport, 4 runs (4 atoms, 4 bands): from 8 s (195 irreducible k-points) to 10 s (511 irreducible k-points) on 4 vCPUs (AMD EPYC), summing to 37 s.", "Together these used 7.9 vCPU-minutes."]}}